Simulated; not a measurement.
{"formula": "MgIn5Ga4", "space_group": "P4/mmm", "property": "relaxed structure and formation energy", "method": {"name": "r²SCAN", "program": "dft", "known_error": "On alloys and other crystals with few anions or none in our tests, it missed measured formation enthalpies by 0.05 eV per atom and volumes by 1.5% on average. Its competing phases and elements may have used any of our builds. Put on one zero, their energies agreed within 0.13 meV per atom in nine of ten, but about one magnetic run in fifty ended in another state."}, "notes": ["A learned potential took the relaxation's first steps, and DFT finished it. No distortion of lower symmetry was looked for, except any that an order of spins or orbitals brings, so the crystal may be unstable against one.", "The hull is built from a list of measured and predicted phases of these elements, in the same method. Most of those were relaxed by a learned potential and then loosely by DFT, which in a few left the potential's cell as it was.", "The states at the Fermi level are averaged over about 0.1 eV.", "A label such as In1 counts that element's sites, in the structure's order.", "The formation energy is relative to hcp Mg, tetragonal In and α-Ga.", "Our list of phases has no other structure of this formula, so none was compared."], "caution": "Some of these results are doubtful; see the notes after them.", "structure": {"cell": {"a": 3.749, "c": 16.005}, "sites": [["Mg", "1a", 0, 0, 0], ["In", "1d", 0.5, 0.5, 0.5], ["In", "2h", 0.5, 0.5, 0.1046], ["In", "2h", 0.5, 0.5, 0.3006], ["Ga", "2g", 0, 0, 0.2018], ["Ga", "2g", 0, 0, 0.3989]], "relaxed_in": "r²SCAN", "before_relaxation": {"source": "a calculated one from the Alexandria database", "space_group": "P4/mmm", "cell": {"a": 3.826, "c": 15.947}, "sites": [["Mg", "1a", 0, 0, 0], ["In", "1d", 0.5, 0.5, 0.5], ["In", "2h", 0.5, 0.5, 0.1024], ["In", "2h", 0.5, 0.5, 0.298], ["Ga", "2g", 0, 0, 0.1986], ["Ga", "2g", 0, 0, 0.3962]]}}, "values": {"formation_energy_eV_per_atom": 0.073, "energy_above_hull_meV_per_atom": 121, "cohesive_energy_eV_per_atom": 2.43, "band_gap_eV": 0.0, "states_at_fermi_level_per_eV_per_atom": 0.42, "unenhanced_sommerfeld_coefficient_mJ_per_K2_per_mol_of_atoms": 0.98, "density_g_per_cm3": 6.47, "volume_Å3_per_atom": 22.5, "magnetic_order": "none", "dimensions_of_bonding": 3, "is_polar": false, "nearest_neighbours_Å": {"In–Ga": 3.07, "Mg–In": 3.14}, "neighbours": {"Mg": "8 In at 3.14 Å and 2 Ga at 3.23 Å", "In1": "8 Ga at 3.11 Å and 2 In at 3.19 Å", "In2": "4 Ga at 3.07 Å, 4 Mg at 3.14 Å and 2 In at 3.14 and 3.35 Å", "In3": "8 Ga (4 at 3.08 and 4 at 3.09 Å) and 2 In at 3.14 and 3.19 Å", "Ga1": "8 In (4 at 3.07 and 4 at 3.09 Å), 1 Ga at 3.15 Å and 1 Mg at 3.23 Å", "Ga2": "8 In (4 at 3.08 and 4 at 3.11 Å) and 2 Ga at 3.15 and 3.24 Å"}, "shortest_distances_of_other_pairs_Å": {"Mg–Mg": 3.75}, "lowest_mixture_of_other_formulas": [{"formula": "In", "share_of_atoms": 0.5}, {"formula": "Mg2Ga5", "space_group": "I4/mmm", "share_of_atoms": 0.35, "formation_energy_eV_per_atom": -0.137, "structure_is_from": "the Materials Project"}, {"formula": "Ga", "share_of_atoms": 0.15}], "energy_above_that_mixture_meV_per_atom": 121}, "notes_on_the_results": {"notes": ["In a separate calculation of its elastic constants at 0 K, a strain lowered the structure's energy, so it came out mechanically unstable. These values are for it undistorted.", "No moments survive from a start with parallel spins."]}, "run_times": {"relaxation_and_ground_state": ["The learned potential PET-MAD, first guess at the structure, which DFT may not use (10 atoms): 10 s on 4 vCPUs (AMD EPYC).", "r²SCAN single point, 3 runs (10 atoms): from 10 s (36 k-points, spin-polarised) to 16 s (144 k-points, spin-polarised, light settings) on 4 vCPUs (Intel Xeon), summing to 36 s.", "r²SCAN relaxation, 3 runs (10 atoms): from 9 s (200 k-points, 6 steps) to 38 s (392 k-points, 13 steps) on 16 vCPUs (Intel Xeon), summing to 61 s.", "r²SCAN single point with band energies (10 atoms, 256 k-points, bands at 124 k-points): 12 s on 16 vCPUs (Intel Xeon).", "Together these used 23 vCPU-minutes."]}}